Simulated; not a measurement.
{"formula": "In2GaAlSe6", "space_group": "C2/c", "property": "orbital make-up of the electronic states", "method": {"name": "r²SCAN+rVV10, with Löwdin's projections of the states", "program": "our DFT code", "known_error": "In our tests on 61 crystals, our DFT code and VASP agreed within 0.05 eV on a centre and 1 point on a share nine times in ten, but another choice of orbitals often changes a share by 10 to 60% of itself, and typically moves a centre by 0.1 eV, or by 0.3 for an early metal's d and 0.7 for a metal's p."}, "notes": ["Our DFT code projects the states on free atoms' orbitals, made orthogonal by Löwdin's method, and our own script averages over energy, so counts and shares are approximate.", "A shell's centre is the mean energy of the middle 80% of its filled states, over all its element's atoms, and its marks are the means around their 10% and 90% points. Its count includes its share of the bonds, so a formally empty shell has one too.", "Energies are from the valence-band top, and states are counted down to −17 eV. A shell may have gaps between its marks, so its centre is a mean and needn't be a level. Weight in a distant band can pull a mark far out, and the centre too.", "The shares of the highest filled and the lowest empty state are means over any states that are degenerate with them. Those within 0.3 eV can differ, since a flatter band nearby can outweigh that state.", "The rest of the states lies in shells that aren't named, such as most elements' outer s, or in no orbital, as between the atoms.", "These states are calculated without spin–orbit coupling, which would split In 5p and Se 4p."], "caution": "The crystal's structure or ground state is in some doubt; see the notes after the results.", "values": {"filled_shells": {"In 5s": {"electrons_per_atom": 1.0, "centre_eV": -5.69, "lower_mark_eV": -11.2, "upper_mark_eV": -3.4}, "In 5p": {"electrons_per_atom": 1.6, "centre_eV": null, "lower_mark_eV": null, "upper_mark_eV": -1.5}, "Ga 4s": {"electrons_per_atom": 1.0, "centre_eV": -7.11, "lower_mark_eV": -13.5, "upper_mark_eV": -4.0}, "Ga 4p": {"electrons_per_atom": 1.7, "centre_eV": null, "lower_mark_eV": null, "upper_mark_eV": -1.7}, "Al 3p": {"electrons_per_atom": 1.6, "centre_eV": null, "lower_mark_eV": null, "upper_mark_eV": -1.8}, "Se 4p": {"electrons_per_atom": 4.5, "centre_eV": -2.32, "lower_mark_eV": -5.2, "upper_mark_eV": -0.6}}, "shares_within_0.3_eV_of_the_valence_band_top_percent": {"Se 4p": 96, "In 5p": 1, "the rest": 3}, "shares_within_0.3_eV_of_the_conduction_band_bottom_percent": {"In 5s": 37, "Se 4p": 34, "Al 3p": 8, "Ga 4p": 6, "In 5p": 4, "the rest": 11}, "shares_of_the_highest_filled_state_percent": {"Se 4p": 98, "the rest": 2}, "shares_of_the_lowest_empty_state_percent": {"In 5s": 43, "Se 4p": 24, "Al 3p": 4, "Ga 4s": 3, "Ga 4p": 3, "In 5p": 3, "the rest": 19}}, "structure": {"cell": {"a": 11.986, "b": 16.349, "c": 6.067, "beta": 119.88}, "sites": [["In", "8f", 0.1252, 0.0845, 0.0774], ["Ga", "4e", 0, 0.3214, 0.25], ["Al", "4e", 0, 0.6724, 0.25], ["Se", "8f", 0.113, 0.4143, 0.6071], ["Se", "8f", 0.1325, 0.0794, 0.6367], ["Se", "8f", 0.1386, 0.2523, 0.1305]], "relaxed_in": "r²SCAN+rVV10", "starting_structure": "a calculated one from the Alexandria database"}, "ground_state": {"method": "r²SCAN+rVV10", "program": "our DFT code", "energy_above_hull_meV_per_atom": 51, "magnetic_order": "none"}, "notes_on_the_results": {"notes": ["Part of In 5p lies far down, among the s bands, which pull its lower mark down to −12.9 eV, and can pull its centre too, which comes out at −5.40 eV, so neither is given as a value.", "Part of Ga 4p lies far down, among the s bands, which pull its lower mark down to −12.9 eV, and can pull its centre too, which comes out at −5.69 eV, so neither is given as a value.", "Part of Al 3p lies far down, among the s bands, which pull its lower mark down to −13.1 eV, and can pull its centre too, which comes out at −6.02 eV, so neither is given as a value.", "The remaining notes are on the crystal's structure and ground state.", "At its size, the gap in r²SCAN+rVV10 is typically 20 to 40% too narrow, by our tests, and can be under half the real one."]}, "run_times": {"this_property": ["Our DFT code, r²SCAN+rVV10 single point with density of states (20 atoms, 45 k-points, 539-point k-mesh for the density of states): 60 s on 16 vCPUs (AMD EPYC)."]}}